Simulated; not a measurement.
{"formula": "Co2(OH)3Br", "space_group": "C2/m", "property": "infrared spectrum", "method": {"name": "r²SCAN+U (U = 2.3 eV on Co), from the harmonic vibrations at Γ and the Born charges, with those charges from Berry phases, and with the electronic permittivity in HSE06", "program": "dft", "known_error": "In our tests of r²SCAN on 200 measured infrared and Raman lines of 41 crystals, half of the frequencies were within 1.6% and nine in ten within 7%, soft ones worst, but no intensity was compared with a measurement; none of those tests was on a magnet."}, "notes": ["In our tests HSE06's electronic permittivity was 5% below the measured one in MnO, and 7 to 25% below PBEsol+U's in four oxides.", "By symmetry, the optical modes are 12Ag + 9Bg, seen in Raman spectra alone; and 13Au + 17Bu, seen in infrared spectra alone.", "Only a few kinds of bond are examined in naming a mode's motion, so it may also stretch others.", "The lines are at their harmonic, transverse frequencies. Stability away from Γ wasn't calculated. Intensities are areas, averaged over directions and for a mole of the formula as it's written. A relative one has the largest as 100, and is null where symmetry forbids the line. Brackets give the direction of the field that is absorbed. Only the main shares of the kinetic energy are given.", "Harmonic stretches of bonds to H lie several per cent above the real ones.", "The remaining notes are on the crystal's structure and ground state.", "In our tests on oxides, the gap in r²SCAN with a U missed measured ones by 0.5 eV on average, and was about as often too wide as too narrow.", "r²SCAN+U can choose the wrong magnetic order, or give one to a crystal that really has none.", "With a U, an order of the d orbitals can distort a crystal far more than it really does."], "caution": "The crystal's structure or ground state is in some doubt; see the notes after the results.", "structure": {"cell": {"a": 10.522, "b": 7.024, "c": 6.313, "beta": 117.56}, "sites": [["Co", "2a", 0, 0, 0], ["Co", "2c", 0, 0, 0.5], ["Co", "4e", 0.25, 0.25, 0], ["O", "4i", 0.2303, 0, 0.1526], ["O", "8j", 0.037, 0.1907, 0.7726], ["H", "4i", 0.2727, 0, 0.3249], ["H", "8j", 0.0279, 0.2978, 0.2709], ["Br", "4i", 0.2898, 0, 0.7078]], "relaxed_in": "r²SCAN+U (U = 2.3 eV on Co)", "starting_structure": "a calculated one from the Materials Cloud three-dimensional crystals database, as copied in the data set Massive Atomic Diversity"}, "values": {"infrared_active_lines": 30, "strongest_line_cm-1": 3698, "its_intensity_km_per_mol": 1025, "total_intensity_km_per_mol": 4439, "highest_polar_longitudinal_frequency_cm-1": 3718, "lines": [{"frequency_cm-1": 83, "symmetry": "Bu (⊥ b)", "relative_intensity": 0, "raman_active": false, "kinetic_energy": "Co 57%, Br 29%"}, {"frequency_cm-1": 86, "symmetry": "Au (∥ b)", "relative_intensity": 0, "raman_active": false, "kinetic_energy": "Co 54%, Br 32%"}, {"frequency_cm-1": 88, "symmetry": "Bg", "relative_intensity": null, "raman_active": true, "kinetic_energy": "Br 95%"}, {"frequency_cm-1": 92, "symmetry": "Ag", "relative_intensity": null, "raman_active": true, "kinetic_energy": "Br 97%"}, {"frequency_cm-1": 105, "symmetry": "Au (∥ b)", "relative_intensity": 0, "raman_active": false, "kinetic_energy": "Co 79%, O 16%"}, {"frequency_cm-1": 118, "symmetry": "Ag", "relative_intensity": null, "raman_active": true, "kinetic_energy": "Br 97%"}, {"frequency_cm-1": 129, "symmetry": "Au (∥ b)", "relative_intensity": 2, "raman_active": false, "kinetic_energy": "Co 73%, Br 26%"}, {"frequency_cm-1": 132, "symmetry": "Bu (⊥ b)", "relative_intensity": 2, "raman_active": false, "kinetic_energy": "Co 68%, Br 30%"}, {"frequency_cm-1": 140, "symmetry": "Bu (⊥ b)", "relative_intensity": 4, "raman_active": false, "kinetic_energy": "Br 61%, Co 32%"}, {"frequency_cm-1": 156, "symmetry": "Bu (⊥ b)", "relative_intensity": 0, "raman_active": false, "kinetic_energy": "Co 85%"}, {"frequency_cm-1": 157, "symmetry": "Au (∥ b)", "relative_intensity": 0, "raman_active": false, "kinetic_energy": "Co 84%"}, {"frequency_cm-1": 182, "symmetry": "Bu (⊥ b)", "relative_intensity": 7, "raman_active": false, "kinetic_energy": "Co 89%"}, {"frequency_cm-1": 201, "symmetry": "Bu (⊥ b)", "relative_intensity": 0, "raman_active": false, "kinetic_energy": "Co 81%, O 17%"}, {"frequency_cm-1": 202, "symmetry": "Au (∥ b)", "relative_intensity": 0, "raman_active": false, "kinetic_energy": "Co 83%, O 16%"}, {"frequency_cm-1": 220, "symmetry": "Bg", "relative_intensity": null, "raman_active": true, "kinetic_energy": "O 93%", "motion": "shifts OH groups"}, {"frequency_cm-1": 238, "symmetry": "Ag", "relative_intensity": null, "raman_active": true, "kinetic_energy": "O 94%", "motion": "shifts OH groups"}, {"frequency_cm-1": 246, "symmetry": "Bg", "relative_intensity": null, "raman_active": true, "kinetic_energy": "O 91%", "motion": "shifts OH groups"}, {"frequency_cm-1": 297, "symmetry": "Bu (⊥ b)", "relative_intensity": 2, "raman_active": false, "kinetic_energy": "Co 86%"}, {"frequency_cm-1": 300, "symmetry": "Bu (⊥ b)", "relative_intensity": 10, "raman_active": false, "kinetic_energy": "O 66%, Co 29%", "motion": "shifts OH groups"}, {"frequency_cm-1": 305, "symmetry": "Au (∥ b)", "relative_intensity": 10, "raman_active": false, "kinetic_energy": "O 75%, Co 19%", "motion": "shifts OH groups"}, {"frequency_cm-1": 331, "symmetry": "Bu (⊥ b)", "relative_intensity": 29, "raman_active": false, "kinetic_energy": "O 67%, Co 30%", "motion": "shifts OH groups"}, {"frequency_cm-1": 338, "symmetry": "Bg", "relative_intensity": null, "raman_active": true, "kinetic_energy": "O 93%", "motion": "shifts OH groups"}, {"frequency_cm-1": 339, "symmetry": "Ag", "relative_intensity": null, "raman_active": true, "kinetic_energy": "O 93%", "motion": "shifts OH groups"}, {"frequency_cm-1": 358, "symmetry": "Au (∥ b)", "relative_intensity": 0, "raman_active": false, "kinetic_energy": "O 73%, Co 19%", "motion": "shifts OH groups"}, {"frequency_cm-1": 386, "symmetry": "Ag", "relative_intensity": null, "raman_active": true, "kinetic_energy": "O 93%", "motion": "shifts OH groups"}, {"frequency_cm-1": 407, "symmetry": "Bu (⊥ b)", "relative_intensity": 20, "raman_active": false, "kinetic_energy": "O 75%, Co 18%", "motion": "shifts OH groups"}, {"frequency_cm-1": 416, "symmetry": "Au (∥ b)", "relative_intensity": 21, "raman_active": false, "kinetic_energy": "O 72%, Co 21%", "motion": "shifts OH groups"}, {"frequency_cm-1": 427, "symmetry": "Ag", "relative_intensity": null, "raman_active": true, "kinetic_energy": "O 92%", "motion": "shifts OH groups"}, {"frequency_cm-1": 431, "symmetry": "Bg", "relative_intensity": null, "raman_active": true, "kinetic_energy": "O 93%", "motion": "shifts OH groups"}, {"frequency_cm-1": 448, "symmetry": "Bu (⊥ b)", "relative_intensity": 0, "raman_active": false, "kinetic_energy": "O 73%, Co 21%", "motion": "shifts OH groups"}, {"frequency_cm-1": 453, "symmetry": "Au (∥ b)", "relative_intensity": 0, "raman_active": false, "kinetic_energy": "O 75%, Co 19%", "motion": "shifts OH groups"}, {"frequency_cm-1": 460, "symmetry": "Ag", "relative_intensity": null, "raman_active": true, "kinetic_energy": "O 94%", "motion": "shifts OH groups"}, {"frequency_cm-1": 464, "symmetry": "Bu (⊥ b)", "relative_intensity": 0, "raman_active": false, "kinetic_energy": "O 86%", "motion": "shifts OH groups"}, {"frequency_cm-1": 675, "symmetry": "Ag", "relative_intensity": null, "raman_active": true, "kinetic_energy": "H 95%", "motion": "turns OH groups"}, {"frequency_cm-1": 687, "symmetry": "Bg", "relative_intensity": null, "raman_active": true, "kinetic_energy": "H 95%", "motion": "turns OH groups"}, {"frequency_cm-1": 716, "symmetry": "Bu (⊥ b)", "relative_intensity": 22, "raman_active": false, "kinetic_energy": "H 94%", "motion": "turns OH groups"}, {"frequency_cm-1": 735, "symmetry": "Bu (⊥ b)", "relative_intensity": 22, "raman_active": false, "kinetic_energy": "H 94%", "motion": "turns OH groups"}, {"frequency_cm-1": 737, "symmetry": "Au (∥ b)", "relative_intensity": 3, "raman_active": false, "kinetic_energy": "H 92%", "motion": "turns OH groups"}, {"frequency_cm-1": 784, "symmetry": "Bg", "relative_intensity": null, "raman_active": true, "kinetic_energy": "H 91%", "motion": "turns OH groups"}, {"frequency_cm-1": 813, "symmetry": "Ag", "relative_intensity": null, "raman_active": true, "kinetic_energy": "H 95%", "motion": "turns OH groups"}, {"frequency_cm-1": 826, "symmetry": "Au (∥ b)", "relative_intensity": 0, "raman_active": false, "kinetic_energy": "H 88%", "motion": "turns OH groups"}, {"frequency_cm-1": 846, "symmetry": "Bg", "relative_intensity": null, "raman_active": true, "kinetic_energy": "H 93%", "motion": "turns OH groups"}, {"frequency_cm-1": 852, "symmetry": "Ag", "relative_intensity": null, "raman_active": true, "kinetic_energy": "H 93%", "motion": "turns OH groups"}, {"frequency_cm-1": 861, "symmetry": "Bu (⊥ b)", "relative_intensity": 18, "raman_active": false, "kinetic_energy": "H 91%", "motion": "turns OH groups"}, {"frequency_cm-1": 861, "symmetry": "Au (∥ b)", "relative_intensity": 17, "raman_active": false, "kinetic_energy": "H 91%", "motion": "turns OH groups"}, {"frequency_cm-1": 3679, "symmetry": "Bg", "relative_intensity": null, "raman_active": true, "kinetic_energy": "H 94%", "motion": "stretches O–H"}, {"frequency_cm-1": 3681, "symmetry": "Au (∥ b)", "relative_intensity": 72, "raman_active": false, "kinetic_energy": "H 94%", "motion": "stretches O–H"}, {"frequency_cm-1": 3682, "symmetry": "Ag", "relative_intensity": null, "raman_active": true, "kinetic_energy": "H 94%", "motion": "stretches O–H"}, {"frequency_cm-1": 3684, "symmetry": "Bu (⊥ b)", "relative_intensity": 71, "raman_active": false, "kinetic_energy": "H 94%", "motion": "stretches O–H"}, {"frequency_cm-1": 3698, "symmetry": "Bu (⊥ b)", "relative_intensity": 100, "raman_active": false, "kinetic_energy": "H 94%", "motion": "stretches O–H"}, {"frequency_cm-1": 3698, "symmetry": "Ag", "relative_intensity": null, "raman_active": true, "kinetic_energy": "H 94%", "motion": "stretches O–H"}]}, "ground_state": {"method": "r²SCAN+U", "program": "dft", "energy_above_hull_meV_per_atom": 0, "magnetic_order": "ferrimagnetic", "kind_of_order_is_decided_in_this_method": false}, "notes_on_the_results": {"notes": ["The Born charges, as means over directions and each element's atoms, are 2.10 for Co, −1.49 for O, 0.47 for H and −1.11 for Br. A line's dipole needn't follow from the mean Born charges, since their principal values run from 1.73 to 2.69 for Co and from 0.24 to 0.90 for H.", "The remaining notes are on the crystal's structure and ground state.", "The crystal's structure is within 0.1 Å of space group R-3m.", "The crystal's relaxation began in space group R-3m with 18 atoms in the primitive cell, and didn't keep that symmetry.", "The magnetic order is undecided, since the lowest states are too close to rank with confidence.", "The gap depends on the order: in r²SCAN+U and on the same k-points, another state, with opposed spins and no net moment, has a gap that is 0.24 eV wider."]}, "run_times": {"this_property": ["r²SCAN+U finite-difference Γ-point phonons with their ground state (18 atoms, 48 k-points, spin-polarised): 6.8 min on 16 vCPUs (AMD EPYC).", "r²SCAN+U single point with Berry-phase polarisation, 9 runs (18 atoms, 4×4×4 k-mesh, spin-polarised): 27 to 44 s each on 4 vCPUs (AMD EPYC), summing to 5.6 min.", "r²SCAN+U single point with Berry-phase polarisation, 23 runs (18 atoms, 4×4×4 k-mesh, spin-polarised): 17 to 25 s each on 16 vCPUs (AMD EPYC), summing to 7.9 min.", "HSE06 single point (18 atoms, 12 k-points, spin-polarised): 26 s on 16 vCPUs (AMD EPYC).", "HSE06 DFPT permittivity and Born charges with their ground state (18 atoms, 12 k-points, further k-points of its own for the field's response, spin-polarised): 4.2 min on 16 vCPUs (AMD EPYC).", "Together these used 5.6 vCPU-hours."]}}